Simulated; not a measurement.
{"subject": "Segregation of P in place of Si to the (211) twin boundary of WSi2 (C11b)", "series": ["Guests in place of Si at the (211) twin boundary of WSi2 (C11b), in which the guest changes", "P in place of Si at the grain boundaries of WSi2 (C11b), in which the boundary changes"], "method": "Plane-wave PAW r²SCAN, at a cutoff of 330 eV, with no spin–orbit coupling, zero-point energy or entropy. The periodic cell has 162 sites and one guest for every 0.85 nm² of the boundary, 8.4 Å from its images. Its size is fixed, and its second boundary, whose atoms are held, is 12.9 Å away. The learned potential PET-MAD proposed forms at the boundary from 47 starts. r²SCAN relaxed 6 of those forms, mostly the likeliest to be lowest. The perfect crystal, in a cell of 81 sites, was searched likewise. Throughout, the perfect crystal included, the guest replaces one Si atom. It may prefer another sort of site, which isn't compared here. A guest beside a vacancy wasn't tried, and a large one may lie lower there. Relaxations ran to 0.015 eV/Å, looser than the program's default, on 4 k-points with a Gaussian smearing of 0.25 eV. Each energy is a single point on 27 k-points, at a smearing of 0.15 eV, with a search for lower electronic states, extrapolated to no smearing. In those the program solves a few k-points and interpolates to the rest, which isn't its default, and the search's trials take a coarser mesh. The other cells' meshes are about as dense. The other methods are such single points on r²SCAN's lowest structures, scaled to their own volume of WSi2: PBEsol (330 eV, lengths × 0.9988) and RPBE (330 eV, lengths × 1.011). Neighbours are an element's atoms up to 1.25 times as far as its nearest. A segregation energy is a form's energy less that of the guest's lowest form in the perfect crystal, so a negative one means that the boundary binds it. The perfect crystal's lowest form was also relaxed in r²SCAN in a cell of 432 sites. That changes its lowest energy by -0.05 eV in r²SCAN, -0.03 eV in PBEsol and -0.03 eV in RPBE, and the segregation energies count from there. Whether the guest would dissolve or precipitate isn't tested.", "known_errors": "In our tests on 6 cases in conducting compounds, twice the area moved the lowest segregation energy by 0.03 eV on average (3% of the mean size, and at most 0.05 eV), and the change in the work of separation by 0.02 eV on average (2% of the mean size, and at most 0.03 eV). Harder searches on other potentials found a form over 0.05 eV lower, in the bulk or at the boundary, in 1 of 20 random cases, and on the faces in 1 of 20. The wider cells were of NiAl, RuAl and TiN, the searches were in those, ZrN and TaN, and neither had a silicide or an antisite. In MoSi2 and WSi2 a defect's energy can converge slowly with the cell's size. So a weak binding's sign may differ at a lower coverage. ", "lab_check": "Too few measurements could be compared to pass or fail our segregation energies in conducting compounds. Against the only one, a loosely measured free energy in NiAl, r²SCAN bound the guest too strongly, by 438% of the measured size.", "clean_boundary": {"method": "r²SCAN", "crystal": "C11b", "disorientation_deg": 42.16, "energy_J_m2": 1.596, "excess_volume_A": 0.22, "work_of_separation_J_m2": 3.33, "roomiest_hole_radius_A": 2.23, "roomiest_hole_radius_in_the_bulk_A": 1.74, "repeat_in_coincidence_cells": 1, "found_by": "A search of 1,173 trials on interatomic potentials, ranked by the learned PET-MAD, varied the grains' slide, the boundary's number of atoms and its repeat, at the crystal's composition. r²SCAN relaxed the lowest candidates, and this is the lowest of those that ended soundly, or the simplest that ties with it."}, "in_the_perfect_crystal": [{"form": "in place of Si", "r²SCAN": {"site_without_the_guest": {"neighbours": "9 Si at a mean 2.88 Å and 5 W at a mean 2.61 Å", "Voronoi_volume_A3": 13.4}, "guest_to_neighbours_A": {"W": [2.56, 2.56, 2.56, 2.56, 2.62], "Si": [2.59, 2.67, 2.67, 2.67, 2.67, 3.22, 3.22, 3.22, 3.22]}, "guest_Voronoi_volume_A3": 13.4, "largest_move_of_the_host_A": 0.05, "guest_Bader_charge_e": -0.78}}], "at_the_boundary": [{"form": "in place of Si, 1.2 Å from the plane", "such_places_per_nm2": 7.02, "r²SCAN": {"site_without_the_guest": {"neighbours": "5 Si at a mean 2.59 Å and 4 W at a mean 2.59 Å", "Voronoi_volume_A3": 13.9}, "guest_to_neighbours_A": {"Si": [2.3, 2.58, 2.64, 2.72, 2.78], "W": [2.48, 2.57, 2.6, 2.68]}, "guest_Voronoi_volume_A3": 13.8, "largest_move_of_the_host_A": 0.1, "guest_Bader_charge_e": -1.04, "segregation_energy_eV": -0.51}}, {"form": "in place of Si, on the plane (the tightest site)", "such_places_per_nm2": 3.51, "r²SCAN": {"site_without_the_guest": {"neighbours": "5 Si at a mean 2.59 Å and 4 W at a mean 2.48 Å", "Voronoi_volume_A3": 13.2}, "guest_to_neighbours_A": {"W": [2.4, 2.41, 2.41, 2.5], "Si": [2.41, 2.41, 2.66, 2.82, 2.82]}, "guest_Voronoi_volume_A3": 13.1, "largest_move_of_the_host_A": 0.08, "guest_Bader_charge_e": -1.03, "segregation_energy_eV": -0.45}}, {"form": "in place of Si, 2.5 Å from the plane", "such_places_per_nm2": 7.02, "r²SCAN": {"site_without_the_guest": {"neighbours": "8 Si at a mean 2.84 Å and 5 W at a mean 2.64 Å", "Voronoi_volume_A3": 13.9}, "guest_to_neighbours_A": {"W": [2.54, 2.56, 2.56, 2.61, 2.72], "Si": [2.6, 2.63, 2.68, 2.68, 2.82, 3.13, 3.19, 3.23, 3.24]}, "guest_Voronoi_volume_A3": 13.9, "largest_move_of_the_host_A": 0.05, "guest_Bader_charge_e": -0.77, "segregation_energy_eV": -0.14}}, {"form": "in place of Si, on the plane (the roomiest site)", "such_places_per_nm2": 3.51, "r²SCAN": {"site_without_the_guest": {"neighbours": "7 Si at a mean 2.82 Å and 6 W at a mean 2.87 Å", "Voronoi_volume_A3": 15.3}, "guest_to_neighbours_A": {"W": [2.57, 2.57, 2.74, 2.75], "Si": [2.63, 2.63, 2.66, 2.76, 2.76, 3.2, 3.2]}, "guest_Voronoi_volume_A3": 15.4, "largest_move_of_the_host_A": 0.06, "guest_Bader_charge_e": -0.61, "segregation_energy_eV": -0.11}}, {"form": "in place of Si, 3.4 Å from the plane", "such_places_per_nm2": 7.02, "r²SCAN": {"site_without_the_guest": {"neighbours": "5 Si at a mean 2.58 Å and 5 W at a mean 2.60 Å", "Voronoi_volume_A3": 13.2}, "guest_to_neighbours_A": {"W": [2.52, 2.55, 2.57, 2.58, 2.61], "Si": [2.55, 2.59, 2.63, 2.65, 2.69]}, "guest_Voronoi_volume_A3": 13.2, "largest_move_of_the_host_A": 0.04, "guest_Bader_charge_e": -0.81, "segregation_energy_eV": -0.11}}, {"form": "in place of Si, 2.0 Å from the plane", "such_places_per_nm2": 7.02, "r²SCAN": {"site_without_the_guest": {"neighbours": "5 Si at a mean 2.57 Å and 5 W at a mean 2.61 Å", "Voronoi_volume_A3": 13.4}, "guest_to_neighbours_A": {"Si": [2.4, 2.62, 2.66, 2.67, 2.69], "W": [2.54, 2.54, 2.58, 2.62, 2.62]}, "guest_Voronoi_volume_A3": 13.4, "largest_move_of_the_host_A": 0.05, "guest_Bader_charge_e": -0.88, "segregation_energy_eV": -0.04}}], "lowest_form": {"segregation_energy_eV": {"r²SCAN": -0.51, "PBEsol": -0.5, "RPBE": -0.51}, "agreement": "The methods agree on the sign. In r²SCAN, PBEsol and RPBE the boundary binds the guest. They span 0.01 eV, or 2% of the largest."}, "cohesion": {"method": "The cell is parted at the weakest cut that was found for the clean boundary (others may be as weak) by 13 Å of vacuum, with a dipole correction, and relaxed. The change in the work of separation is the guest's energy on the faces less that in its lowest form at the boundary (Rice and Wang's measure), so a positive one strengthens it and a negative one embrittles it. This is ideal brittle parting, with no plasticity, and it matters only as far as the guest gathers there. r²SCAN relaxed 3 of the potential's forms on the faces.", "lab_check": "Too few measurements could be compared to pass or fail our changes to cohesion in conducting compounds. r²SCAN had the right sign for 0 of 2 guests that mechanical tests find to strengthen NiAl's boundaries, or for 2 of 2 with the guest left where the cut finds it. No other compound was checked.", "with_the_guest_in_its_lowest_form_on_or_just_under_either_face": {"form": "in place of Si, in the outermost plane of a face that ends in Si", "r²SCAN": {"site_without_the_guest": {"neighbours": "2 Si at a mean 2.51 Å and 3 W at a mean 2.58 Å"}, "guest_to_neighbours_A": {"Si": [2.45, 2.62], "W": [2.45, 2.52, 2.66]}, "largest_move_of_the_host_A": 0.04, "guest_Bader_charge_e": -0.78, "change_in_work_function_eV": -0.04, "segregation_energy_eV": -1.33}, "change_in_work_of_separation_eV_per_guest": {"r²SCAN": -0.82, "PBEsol": -0.68, "RPBE": -0.72}, "at_this_coverage": {"r²SCAN": {"J_m2": -0.15, "percent_of_the_clean_work": -4.6}}, "agreement": "The methods agree on the sign. In r²SCAN, PBEsol and RPBE it lowers the work of separation of the boundary. They span 0.14 eV, or 17% of the largest."}, "with_the_guest_left_where_that_cut_finds_it": "the same form"}, "structure": {"about": "The lowest form at the boundary, relaxed in r²SCAN, in Å, from the guest outwards. The boundary is normal to z.", "cell": [[9.336, 3.967, 0.0], [-2.873, 7.935, 0.0], [0.0, 0.0, 25.862]], "atoms": "P 0.00 0.00 0.00; Si -0.02 0.03 2.29; W 0.73 -1.58 -1.77; W -2.14 -1.37 -0.41; Si 0.76 0.96 -2.27; W 0.00 2.57 -0.41; Si -2.18 1.23 -0.85; W 2.11 -1.19 1.14; Si 1.87 1.57 1.20; Si -0.34 -2.46 1.24; Si -1.43 -0.47 -2.72; Si 2.87 -0.20 -1.28; Si -3.12 0.29 1.16; W -0.02 2.59 2.73; W -2.19 -1.39 2.74; Si -1.39 -3.00 -2.26; Si -2.17 1.21 3.15; W -1.42 2.10 -3.18; Si 2.88 -2.75 -0.83; W 2.90 2.35 -1.80; W -2.95 2.78 1.16; Si 4.07 0.28 1.16; Si 1.90 -3.68 1.14; Si 1.44 -0.74 -4.10; Si 0.71 -4.17 -1.28; W 0.72 -1.61 4.09; Si 0.73 3.49 -2.70; Si -2.12 -3.96 -0.05; Si -4.33 -0.21 -1.28; Si 2.18 3.97 -0.05; Si 2.83 -0.21 3.59; Si 0.74 0.95 4.56; Si 2.86 -2.75 3.14; Si -2.15 -3.96 2.37; Si 2.17 3.98 2.37; W -0.70 -2.13 -4.60; W -3.57 -1.87 -3.18; Si 1.46 -3.28 -3.68; Si -0.70 0.44 -5.08; W 3.60 -1.87 -3.18; W 1.45 1.83 -4.61; Si -4.30 -2.75 -0.83; Si -3.57 0.69 -3.68; W 4.24 2.78 1.16; Si 3.61 0.69 -3.68; W -4.28 2.36 -1.81; Si -1.44 -0.48 5.01; W 5.04 -1.39 -0.41; W 2.88 2.35 4.10; Si 0.69 -4.17 3.60; Si -4.35 -0.21 3.61; Si -1.42 -3.01 4.58; Si -5.35 1.55 1.17; W 5.02 -1.39 2.73; Si -4.32 -2.76 3.15; W -1.44 2.10 5.50; Si 0.71 3.49 5.01; Si 2.92 4.92 -2.26; Si -0.71 -4.70 -4.11; Si -3.58 -4.44 -2.70; Si -2.86 -1.00 -5.54; Si -0.71 2.97 -5.54; Si 3.60 3.23 -4.11; W -4.30 2.35 4.11; Si 1.43 -0.74 6.41; Si -2.86 -3.53 -5.07; W 2.17 -2.39 -6.00; W 3.59 -1.87 5.49; W -2.86 1.57 -6.00; W -3.59 -1.87 5.50; Si 2.17 0.18 -6.50; Si 1.45 4.40 -5.07; Si 1.44 -3.28 5.98; Si -3.58 0.68 6.00; Si 3.59 0.68 5.99; Si 0.01 -1.25 -6.93; Si 4.32 -1.00 -5.54; W -0.72 -2.14 6.92; W 1.43 1.83 6.92; Si 2.90 4.92 4.58; Si -0.71 0.43 7.39; Si 0.02 -3.79 -6.51; W 0.01 1.30 -7.43; W 4.33 1.57 -6.00; W -5.74 1.83 -4.61; Si -3.60 -4.45 5.02; Si 2.16 2.72 -6.93; Si -0.72 -4.71 6.42; Si 3.58 3.22 6.42; W -2.14 -2.66 -7.43; Si -2.14 -0.09 -7.91; Si -5.01 0.18 -6.51; Si -2.87 -1.00 7.85; Si -0.72 2.97 7.85; Si -2.87 -3.54 7.39; Si 1.44 4.40 7.39; Si 0.02 3.88 -7.91; W 2.16 -2.40 8.31; W -2.87 1.57 8.32; Si -2.15 -5.22 -6.93; Si 2.86 -1.52 -8.35; Si -2.17 2.44 -8.35; Si 4.31 -1.00 7.85; Si 2.16 0.17 8.82; W -5.75 1.83 6.92; W 0.72 -2.92 -8.81; Si 0.00 -1.25 9.24; W 2.87 1.05 -8.81; W 2.16 5.27 -7.43; Si 0.76 -0.36 -9.33; Si 5.04 -0.09 -7.91; W 4.31 1.57 8.32; Si -4.32 -1.52 -8.35; Si 0.01 -3.79 8.82; W 0.00 1.30 9.74; W -4.31 1.05 -8.81; Si 2.15 2.72 9.24; Si -1.42 -1.79 -9.78; Si 0.74 2.18 -9.78; Si -5.02 0.17 8.82; W -2.15 -2.66 9.74; W -1.41 0.81 -10.20; Si -1.39 -4.33 -9.33; Si 2.92 3.61 -9.33; Si -2.14 -0.09 10.22; Si -2.16 -5.22 9.25; Si 0.01 3.88 10.22; Si 2.85 -1.52 10.66; Si -2.17 2.44 10.66; Si 3.58 -0.58 -10.56; Si -3.60 -0.57 -10.56; Si -1.45 3.39 -10.56; W -3.57 -3.15 -10.20; W 2.16 5.27 9.74; W 0.74 4.78 -10.20; Si 5.04 -0.09 10.22; Si 5.77 -1.79 -9.78; W 0.71 -2.92 11.13; W 2.87 1.05 11.13; Si -4.33 -1.52 10.66; Si 0.76 -0.36 11.64; Si -0.45 -0.85 -11.78; W 1.53 0.62 -11.78; W -4.32 1.05 11.13; Si 1.78 -2.12 -11.78; W -0.63 -3.35 -11.78; Si 1.70 3.11 -11.78; Si -1.42 -1.79 12.10; Si 0.74 2.18 12.10; Si -3.25 1.84 -11.78; Si -1.40 -4.33 11.64; Si 2.91 3.61 11.64; Si 3.93 1.84 -11.78; W -1.41 0.81 12.52; Si -2.61 -4.82 -11.78; W 3.68 4.59 -11.78; Si 3.58 -0.58 12.87; Si -3.60 -0.57 12.87; Si -1.45 3.39 12.87; W -3.57 -3.15 12.52; W 0.74 4.78 12.52; Si 5.77 -1.79 12.10"}, "run_times": ["relaxations with the learned potential PET-MAD, which propose the guest's sites, 3 runs (81 to 162 atoms): 62 to 271 s each on 16 vCPUs (AMD EPYC, Intel Xeon).", "r²SCAN relaxation, 16 runs (81 to 162 atoms): 34 to 586 s each on 8 vCPUs (AMD EPYC, Intel Xeon).", "r²SCAN single point, with a search for lower electronic states, in the DFT code, 4 runs (81 atoms): 182 to 340 s each on 8 vCPUs (AMD EPYC, Intel Xeon).", "PBEsol stresses of the perfect crystal, for its lattice, in the DFT code (3 atoms): 22 s on 16 vCPUs (AMD EPYC).", "PBEsol single point, with a search for lower electronic states, in the DFT code, 4 runs (81 atoms): 87 to 164 s each on 8 vCPUs (AMD EPYC, Intel Xeon).", "RPBE stresses of the perfect crystal, for its lattice, in the DFT code (3 atoms): 25 s on 16 vCPUs (AMD EPYC).", "RPBE single point, with a search for lower electronic states, in the DFT code, 4 runs (81 atoms): 106 to 165 s each on 8 vCPUs (AMD EPYC, Intel Xeon).", "r²SCAN single point, with a search for lower electronic states, in the DFT code, 3 runs (162 to 432 atoms): 28 to 51 s each on one H100.", "r²SCAN single point, with a search for lower electronic states, in the DFT code, 7 runs (162 atoms): 641 to 1,038 s each on 16 vCPUs (AMD EPYC 9755, Intel Xeon).", "PBEsol single point, with a search for lower electronic states, in the DFT code, 2 runs (162 atoms): 213 to 277 s each on 16 vCPUs (Intel Xeon).", "PBEsol single point, with a search for lower electronic states, in the DFT code, 2 runs (162 atoms): 17 to 22 s each on one H200.", "RPBE single point, with a search for lower electronic states, in the DFT code, 2 runs (162 atoms): 173 to 280 s each on 16 vCPUs (AMD EPYC, Intel Xeon).", "RPBE single point, with a search for lower electronic states, in the DFT code, 4 runs (162 to 432 atoms): 19 to 31 s each on one H100.", "r²SCAN single point, with a search for lower electronic states, in the DFT code (162 atoms): 35 s on one H200.", "r²SCAN relaxation (432 atoms): 13 s on one H100.", "PBEsol single point, with a search for lower electronic states, in the DFT code, 2 runs (432 atoms): 24 to 29 s each on one H100."]}